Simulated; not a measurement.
{"formula": "SrPd4F12", "space_group": "Im-3", "property": "dielectric response", "method": {"name": "PBEsol+U (U = 3.5 eV on Pd) perturbation theory, at 0 K", "program": "dft", "known_error": "In our tests of PBEsol on magnetic insulators, nearly all with a U, the electronic permittivity was typically 17% above the measured one (17 crystals, whose mean errors ran from 5 to 40%), and the static one typically 15% off, mostly too high, and at worst by about 43% (19, many measured at room temperature), but no tested crystal had a moment on a 4d or 5d metal."}, "notes": ["HSE06, or a U, can also open a gap in a crystal that is really a metal, and an insulator's response then doesn't apply to it.", "The remaining notes are on the crystal's structure and ground state.", "Without a U, r²SCAN can turn an insulating oxide or halide with moments into a metal.", "r²SCAN can give a metal moments that are too large, or that the real one lacks, and can choose the wrong order."], "caution": "Some of these results are doubtful; see the notes after them.", "values": {"static_permittivity": null, "electronic_permittivity": null, "ionic_permittivity": null, "refractive_index": null, "principal_refractive_indices": null, "birefringence": null, "reflectance_below_the_gap": null, "electronic_polarisability_Å3_per_formula_unit": null, "static_permittivity_tensor": null, "electronic_permittivity_tensor": null, "born_charges_e": null, "infrared_active_frequencies_cm-1": null, "permittivity_that_each_adds": null, "other_optical_frequencies_cm-1": null, "highest_polar_longitudinal_frequency_cm-1": null}, "structure": {"cell": {"a": 8.073}, "sites": [["Sr", "2a", 0, 0, 0], ["Pd", "8c", 0.25, 0.25, 0.25], ["F", "24g", 0, 0.1927, 0.2678]], "relaxed_in": "r²SCAN", "starting_structure": "a calculated one from the Alexandria database"}, "ground_state": {"method": "r²SCAN", "program": "dft", "energy_above_hull_meV_per_atom": 55, "magnetic_order": "antiferromagnetic"}, "notes_on_the_results": {"notes": ["Those differ slightly, which adds to the error of any difference between the runs, and can by itself fail a check.", "No permittivity is given. In r²SCAN the gap is under 0.3 eV, so the crystal was relaxed again in PBEsol+U, with a U of 3.5 eV on Pd. These results are for that crystal, and the structure that is given is the one from which it began. The new cell is 1.8% smaller, with the space group Immm, and its gap on the k-mesh is 0.13 eV. Any axes, sites and symmetries in these results are that group's. In PBEsol+U the crystal has no gap, so it screens a steady field completely.", "The crystal has no gap in r²SCAN, and a separate run found one of 0.26 eV in HSE06. That gap is from a start with the d or f orbitals filled another way, which ends 2 meV per atom below the usual start, with no atom moved. A run from such a start needn't keep the magnetic order.", "The remaining notes are on the crystal's structure and ground state.", "In its magnetic order, a distortion strains the crystal by up to 2.8% and shifts atoms by up to 0.08 Å, which is averaged out in the structure that is given."]}, "run_times": {"this_property": ["PBEsol+U single point, 6 runs (17 atoms, spin-polarised): from 10 s (3×3×3 k-mesh, light settings) to 29 s (32 k-points) on 4 vCPUs (AMD EPYC), summing to 1.7 min.", "PBEsol+U single point (17 atoms, 7×7×7 k-mesh, spin-polarised): 25 s on 16 vCPUs (AMD EPYC).", "PBEsol+U search for the lowest filling of the orbitals, 2 runs (17 atoms, 16 k-points, spin-polarised, light settings): 13 s to 2.4 min each on 4 vCPUs (AMD EPYC).", "PBEsol+U single point, 2 runs (17 atoms, 32 k-points, spin-polarised): 30 to 31 s each on 4 vCPUs (AMD EPYC).", "PBEsol+U relaxation (17 atoms, 192 k-points, spin-polarised, 7 steps): 39 s on 16 vCPUs (AMD EPYC).", "PBEsol+U single point with band energies, 3 runs (17 atoms, 7×7×7 k-mesh, spin-polarised): from 27 s (bands at 23 k-points) to 43 s (bands at 174 k-points) on 16 vCPUs (AMD EPYC), summing to 99 s.", "Together these used 65 vCPU-minutes."]}}